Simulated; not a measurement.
{"formula": "CaAl4Si2O11", "space_group": "Cc", "property": "spin–orbit splittings at the band edges", "method": {"name": "r²SCAN with spin–orbit coupling", "program": "dft", "known_error": "In our tests on 11 semiconductors with no atom heavier than tellurium, r²SCAN's split-off energies were typically 5% under the measured ones (in Carrier and Wei, arXiv:cond-mat/0403409), while its gaps are usually too narrow, and its spin splittings have had only one test against measurement (Sakano et al., arXiv:1205.3005)."}, "notes": ["The bands, and so the gap, were made self-consistent with spin–orbit coupling, with no atom moved.", "Coordinates of k are in the reciprocal axes of the conventional cell.", "The remaining notes are on the crystal's structure and ground state.", "The gap in r²SCAN is typically 20 to 30% too narrow, by our tests."], "structure": {"cell": {"a": 5.425, "b": 9.386, "c": 12.691, "beta": 90.18}, "sites": [["Ca", "4a", 0.0002, 0.1662, 0.0004], ["Al", "4a", 0.0007, 0.1673, 0.5258], ["Al", "4a", 0.0083, 0.497, 0.1092], ["Al", "4a", 0.2544, 0.251, 0.7572], ["Al", "4a", 0.4956, 0.0026, 0.4045], ["Si", "4a", 0.0026, 0.0019, 0.2575], ["Si", "4a", 0.249, 0.2483, 0.2574], ["O", "4a", 0.0024, 0.3494, 0.5072], ["O", "4a", 0.0116, 0.1634, 0.3317], ["O", "4a", 0.0164, 0.3229, 0.1785], ["O", "4a", 0.2292, 0.4225, 0.0031], ["O", "4a", 0.2302, 0.0822, 0.8346], ["O", "4a", 0.24, 0.087, 0.1802], ["O", "4a", 0.2665, 0.4116, 0.3323], ["O", "4a", 0.2741, 0.4191, 0.6779], ["O", "4a", 0.2751, 0.0779, 0.5106], ["O", "4a", 0.489, 0.1769, 0.3339], ["O", "4a", 0.4948, 0.3352, 0.178]], "relaxed_in": "r²SCAN", "starting_structure": "a calculated one from the Alexandria database"}, "values": {"r²SCAN_gap_without_the_coupling_eV": 6.33, "r²SCAN_gap_with_the_coupling_eV": 6.33, "valence_top_at": "zone-boundary point k = (0, 1, 0)", "conduction_bottom_at": "Γ", "valence_spin_splitting_meV": 0, "valence_spin_splitting_coefficient_α_eV_Å": "under 0.05", "conduction_spin_splitting_meV": 0, "conduction_spin_splitting_coefficient_α_eV_Å": "under 0.05"}, "ground_state": {"method": "r²SCAN", "program": "dft", "energy_above_hull_meV_per_atom": 77, "magnetic_order": "none"}, "notes_on_the_results": {"notes": ["Without the coupling, neither edge is a threefold level that lies clear of the other bands, so no split-off energy is given.", "Spins at the valence edge: the band's two branches lie within 1 meV of each other. Near the zone-boundary point k = (0, 1, 0) they have no splitting that is linear in k, or one with a coefficient under 0.05 eV Å.", "Spins at the conduction edge: the band's two branches lie within 1 meV of each other. Near Γ they have no splitting that is linear in k, or one with a coefficient under 0.05 eV Å."]}, "run_times": {"this_property": ["r²SCAN+SOC single point with band energies (36 atoms, 32 k-points, with a search for the band edges over many further k-points): 89 s on 16 vCPUs (Intel Xeon)."]}}